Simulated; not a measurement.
{"title": "The residual resistivity of RuAl (CsCl type) with Re on sites of Al, 2.8 for each 100 of all its sites, which is 6% of its Al sites", "composition, at.%": {"Ru": 50.0, "Al": 47.2, "Re": 2.8}, "the perfect crystal": "RuAl (CsCl type), Pm-3m (221)", "series": ["The residual resistivity of RuAl (CsCl type) with Re on sites of Al", "The residual resistivity of RuAl (CsCl type) with defects, about 3 for each 100 of all the crystal's sites", "The residual resistivity of aluminides with Re on sites of Al, about 3 for each 100 of all the crystal's sites"], "method": "The Kubo–Greenwood formula, summed by our own script on the levels and velocities of plane-wave PAW DFT in VASP 6.6.1, in r²SCAN, PBEsol and LDA, all on structures that PBEsol relaxed at 400 eV on 2×2×2 k-points. Each method has one self-consistent run on each cell, on 8 other inequivalent k-points, at 400 eV, with a Gaussian smearing of 0.1 eV and the PBE PAW datasets Al, Ru and Re. The runs have no spin, and no moments were tried. A periodic cell conducts perfectly by itself, so each one's conductivity, as a mean over directions, was summed with an added scattering rate η of 0.1 to 0.5 eV (a Lorentzian's half width), and fitted to 1/(ρ + aη) + cη. The result is the cells' mean ρ, and the extrapolation is our own. The atoms are at rest, so it leaves out phonons, as well as grain boundaries, surfaces, spin–orbit coupling and localisation beyond the cell.", "structures found by": "Three supercells of different shapes each had 106 Ru and 106 Al sites. In each, 6 random Al atoms were replaced by Re. Each cell was shaken and relaxed on the learned potential PET-MAD, and PBEsol then relaxed its atoms and its cell. The disorder is frozen in, and wasn't annealed. We didn't calculate whether the crystal would hold so much, or would hold it in this form, so a real film may instead have other defects, clusters or a second phase.", "our tests": "We compared about 680 of our results with about 3 defects for each 100 sites, in PBEsol, with the dilute limit by another method and program, which they needn't match exactly. In hosts with ample carriers, about 530 defects with no spin gave a median of 0.99 times that limit, with four fifths between 0.78 and 1.22 times, and all between 0.3 and 2.5. Another 70 weak scatterers, whose limit is under 5 µΩ·cm, gave 0.8 to 2.3 times, and 34 that were run with spin 0.2 to 1.9. In semimetals and other hosts with few carriers, 46 gave 0.1 to 3.3 times. That leaves out the cases that we call unresolved and ten whose guests lay in another place, and no larger amount was compared. The functionals share these errors, so their spread is no bound on them.", "lab check": "This method narrowly passed its lab check on crystals. r²SCAN (or PBEsol, for three with moments) was off by a factor of 1.32 on average, where our limit for passing is 1.35, against the measured residual resistivities of 21 crystals with 2 to 26% of vacancies or solutes. It gave 0.6 to 1.3 times the measured value, but 3.5 times for one nitride whose perfect crystal is unstable. It put in the right order all ten pairs that differ only in amount, and whose measured values differ by over 20%. None had interstitials or exchanged atoms, and none was of NiAl, TiN, Ru, Mo, Rh or Ir.", "results": {"r²SCAN": {"the residual resistivity, in µΩ·cm": 16.8, "the same from each cell alone, µΩ·cm": [16.3, 16.0, 18.2], "the same from η of 0.2 to 0.6 eV, µΩ·cm": 18.1, "the same for the perfect crystal, which should give zero, µΩ·cm": 0.2, "states at the Fermi level, per eV and atom": 0.69, "the perfect crystal's states there": 0.78}, "PBEsol": {"the residual resistivity, in µΩ·cm": 16.9, "the same from each cell alone, µΩ·cm": [16.0, 17.4, 17.2], "the same from η of 0.2 to 0.6 eV, µΩ·cm": 18.2, "the same for the perfect crystal, which should give zero, µΩ·cm": 0.2, "states at the Fermi level, per eV and atom": 0.72, "the perfect crystal's states there": 0.81}, "LDA": {"the residual resistivity, in µΩ·cm": 17.0, "the same from each cell alone, µΩ·cm": [16.1, 17.6, 17.4], "the same from η of 0.2 to 0.6 eV, µΩ·cm": 18.4, "the same for the perfect crystal, which should give zero, µΩ·cm": 0.2, "states at the Fermi level, per eV and atom": 0.72, "the perfect crystal's states there": 0.81}}, "the methods' range, as % of their mean": 1, "the resistivity over the number of defects for each 100 of all the sites, µΩ·cm": {"r²SCAN": 5.9, "PBEsol": 6.0, "LDA": 6.0}, "the relaxed cells, in PBEsol": {"density, g/cm³": 8.58, "the perfect crystal's density, g/cm³": 8.06, "swelling over the perfect crystal with as many sites, % by volume (unsure by 0.5 points or more)": 0.5, "the largest principal strain of any cell against the perfect crystal, at equal volumes, % (unsure by up to 2 points)": 0.1, "rms move of the atoms from their sites, Å": 0.03, "shortest and typical distance from an atom of the first element to the nearest of the second, Å": {"Re–Re": [3.1, 4.75], "Re–Al": [2.89, 2.96], "Re–Ru": [2.5, 2.53], "Al–Al": [2.9, 2.95], "Al–Ru": [2.54, 2.57], "Ru–Ru": [2.94, 2.97]}}, "the first cell": {"vectors, Å": [[-0.001, -11.923, 5.968], [2.983, -5.962, -11.936], [14.914, 2.982, 2.983]], "atoms, Å": [["Al", 4.45, -10.46, -7.48], ["Al", 4.48, -16.37, -4.48], ["Al", 4.46, -13.42, -4.47], ["Al", 4.47, -13.42, -1.48], ["Al", 4.44, -10.43, -4.47], ["Al", 4.45, -10.44, -1.46], ["Al", 4.46, -10.44, 1.49], ["Al", 4.45, -10.42, 4.48], ["Al", 4.45, -7.46, -4.47], ["Al", 4.46, -7.46, -1.45], ["Al", 4.46, -7.43, 1.48], ["Al", 4.46, -7.44, 4.46], ["Al", 4.47, -4.44, -7.47], ["Al", 4.49, -4.46, -4.47], ["Al", 4.46, -4.45, -1.46], ["Al", 4.49, -4.49, 1.48], ["Al", 7.46, -10.44, -7.49], ["Al", 4.47, -13.43, 1.48], ["Al", 4.48, -1.48, -1.46], ["Al", 4.46, -1.51, 1.49], ["Al", 7.46, -16.36, -4.49], ["Al", 7.43, -13.42, -4.48], ["Al", 7.44, -13.42, -1.48], ["Al", 7.46, -10.44, -1.45], ["Al", 7.46, -10.44, 1.47], ["Al", 7.47, -7.46, -7.48], ["Al", 7.46, -7.46, -1.45], ["Al", 7.46, -7.45, 1.47], ["Al", 7.48, -7.45, 4.45], ["Al", 10.45, -13.4, -4.48], ["Al", 7.45, -4.45, -7.47], ["Al", 7.46, -4.43, -4.46], ["Al", 7.46, -4.45, -1.49], ["Al", 7.46, -4.47, 1.49], ["Al", 7.48, -4.48, 4.44], ["Al", 7.44, -13.42, 1.5], ["Al", 7.46, -1.51, -1.49], ["Al", 7.45, -1.5, 1.49], ["Al", 10.45, -7.46, -7.49], ["Al", 7.45, -10.42, 7.45], ["Al", 10.46, -13.41, -1.48], ["Al", 10.48, -10.44, -4.48], ["Al", 10.46, -10.45, -1.46], ["Al", 10.45, -10.44, 1.48], ["Al", 10.46, -10.44, 4.48], ["Al", 10.47, -7.46, -4.48], ["Al", 10.46, -7.44, -1.47], ["Al", 10.45, -7.43, 1.46], ["Al", 10.44, -7.44, 4.48], ["Al", 13.44, -13.37, -4.48], ["Al", 10.45, -4.47, -4.46], ["Al", 10.47, -4.44, -1.48], ["Al", 10.44, -4.48, 1.48], ["Al", 10.42, -4.48, 4.47], ["Al", 10.46, -1.51, -4.48], ["Al", 10.46, -1.5, -1.5], ["Al", 10.48, -1.52, 1.48], ["Al", 13.43, -7.47, -7.47], ["Al", 10.46, 1.49, 1.49], ["Al", 13.44, -13.4, -1.49], ["Al", 13.41, -10.43, -4.48], ["Al", 13.42, -10.44, -1.49], ["Al", 13.41, -10.42, 1.48], ["Al", 13.41, -10.42, 4.48], ["Al", 13.43, -7.47, -4.46], ["Al", 13.43, -7.45, -1.5], ["Al", 13.42, -7.45, 1.49], ["Al", 13.42, -7.46, 4.48], ["Al", 13.42, -7.45, 7.46], ["Al", 13.45, -4.48, -7.46], ["Al", 13.43, -4.5, -4.48], ["Al", 13.43, -4.48, -1.51], ["Al", 13.42, -4.5, 1.51], ["Al", 13.42, -4.48, 4.47], ["Al", 16.41, -10.43, -4.48], ["Al", 13.44, -1.48, -4.46], ["Al", 13.4, -1.48, -1.5], ["Al", 13.41, -1.49, 1.5], ["Al", 13.39, -1.51, 4.45], ["Al", 13.4, 1.51, 1.52], ["Al", 16.38, -4.46, -7.47], ["Al", 16.38, -13.39, -1.51], ["Al", 16.41, -10.43, -1.48], ["Al", 16.4, -10.43, 1.49], ["Al", 1.48, -13.39, 1.5], ["Al", 16.39, -7.47, -4.47], ["Al", 16.4, -7.46, -1.47], ["Al", 1.49, -10.44, -1.49], ["Al", 1.49, -10.45, 1.5], ["Al", 1.49, -10.44, 4.48], ["Al", 16.38, -4.48, -4.48], ["Al", 16.41, -4.49, -1.49], ["Al", 1.49, -7.47, -1.49], ["Al", 1.48, -7.45, 1.49], ["Al", 4.45, -13.43, -7.49], ["Al", 16.4, -1.48, -4.49], ["Al", 1.48, -4.46, -1.46], ["Al", 1.48, -4.48, 1.48], ["Al", 1.49, -1.47, -1.47], ["Al", 4.47, -7.45, -10.48], ["Ru", 14.9, -2.97, 5.95], ["Ru", 17.89, -14.89, -2.96], ["Ru", 2.98, -14.9, -5.97], ["Ru", 2.98, -14.91, -2.98], ["Ru", 2.99, -11.91, -5.97], ["Ru", 2.99, -11.92, -2.98], ["Ru", 2.97, -11.94, 0.01], ["Ru", 3.0, -11.94, 2.99], ["Ru", 2.96, -8.95, -8.96], ["Ru", 3.0, -8.93, -5.99], ["Ru", 3.0, -8.94, -2.98], ["Ru", 2.97, -8.95, 0.01], ["Ru", 2.99, -8.94, 2.97], ["Ru", 2.99, -5.96, -8.94], ["Ru", 2.99, -5.96, -5.97], ["Ru", 2.98, -5.94, -2.99], ["Ru", 2.97, -5.96, -0.01], ["Ru", 2.97, -5.95, 2.98], ["Ru", 2.96, -3.0, -5.95], ["Ru", 2.97, -2.98, -2.98], ["Ru", 2.97, -2.98, 0.01], ["Ru", 2.99, 0.01, 0.02], ["Ru", 5.96, -14.87, -5.98], ["Ru", 5.97, -14.89, -2.99], ["Ru", 5.96, -11.89, -5.97], ["Ru", 5.96, -11.89, -2.98], ["Ru", 5.96, -11.93, 0.01], ["Ru", 5.96, -11.92, 3.0], ["Ru", 5.94, -8.94, -8.93], ["Ru", 5.97, -8.94, -5.96], ["Ru", 5.98, -8.95, -3.0], ["Ru", 5.96, -8.94, 0.0], ["Ru", 5.97, -8.95, 2.98], ["Ru", 5.98, -8.92, 5.95], ["Ru", 5.97, -5.96, -8.94], ["Ru", 5.96, -6.0, -5.97], ["Ru", 5.96, -5.98, -2.99], ["Ru", 5.97, -5.95, -0.02], ["Ru", 5.97, -5.98, 2.98], ["Ru", 5.96, -3.01, -5.97], ["Ru", 5.94, -2.98, -2.97], ["Ru", 5.97, -2.97, 0.01], ["Ru", 5.96, -2.98, 2.99], ["Ru", 5.98, 0.02, 0.01], ["Ru", 8.96, -14.88, -2.99], ["Ru", 8.95, -11.91, -5.97], ["Ru", 8.94, -11.91, -2.99], ["Ru", 8.95, -11.95, 0.01], ["Ru", 8.95, -11.92, 2.99], ["Ru", 8.93, -8.94, -5.95], ["Ru", 8.95, -8.95, -2.98], ["Ru", 8.96, -8.94, -0.01], ["Ru", 8.95, -8.95, 2.98], ["Ru", 8.95, -8.95, 5.97], ["Ru", 8.95, -5.94, -8.95], ["Ru", 8.94, -5.98, -5.97], ["Ru", 8.95, -5.98, -2.99], ["Ru", 8.95, -5.95, -0.02], ["Ru", 8.96, -5.98, 2.96], ["Ru", 8.96, -3.01, -5.99], ["Ru", 8.96, -2.98, -2.99], ["Ru", 8.96, -2.97, 0.0], ["Ru", 8.96, -2.98, 2.97], ["Ru", 8.95, 0.0, 0.0], ["Ru", 11.93, -14.91, -2.99], ["Ru", 11.92, -11.93, -5.98], ["Ru", 11.93, -11.94, -2.98], ["Ru", 11.95, -11.94, 0.01], ["Ru", 11.93, -11.92, 2.98], ["Ru", 11.91, -8.93, -5.98], ["Ru", 11.91, -8.95, -2.97], ["Ru", 11.94, -8.94, 0.0], ["Ru", 11.91, -8.93, 2.98], ["Ru", 11.92, -8.93, 5.97], ["Ru", 11.94, -5.96, -8.97], ["Ru", 11.91, -5.96, -5.99], ["Ru", 11.92, -5.96, -3.0], ["Ru", 11.95, -5.96, -0.01], ["Ru", 11.93, -5.97, 2.99], ["Ru", 11.94, -5.95, 5.96], ["Ru", 11.95, -2.99, -5.98], ["Ru", 11.96, -2.99, -3.0], ["Ru", 11.97, -2.99, 0.0], ["Ru", 11.93, -3.0, 2.98], ["Ru", 11.94, 0.0, 0.0], ["Ru", 11.91, -0.01, 2.98], ["Ru", 14.89, -14.89, -2.98], ["Ru", 14.91, -11.9, -2.99], ["Ru", 14.91, -11.91, 0.01], ["Ru", 14.92, -11.92, 3.0], ["Ru", 14.91, -8.95, -5.97], ["Ru", 14.91, -8.95, -2.98], ["Ru", 14.91, -8.94, 0.0], ["Ru", 14.91, -8.95, 2.98], ["Ru", 14.9, -8.95, 5.98], ["Ru", 14.91, -5.98, -5.97], ["Ru", 14.93, -5.96, -2.98], ["Ru", 14.91, -5.95, 0.01], ["Ru", 14.92, -5.97, 2.99], ["Ru", 14.91, -5.97, 5.96], ["Ru", 14.91, -2.98, -5.96], ["Ru", 14.94, -2.97, -2.97], ["Ru", 14.91, -2.98, 0.0], ["Ru", 14.91, -2.99, 2.97], ["Ru", 14.91, 0.0, 0.0], ["Ru", 14.9, 0.0, 2.98], ["Re", 4.44, -7.46, -7.55], ["Re", 7.47, -10.52, -4.46], ["Re", 7.47, -10.44, 4.45], ["Re", 7.47, -7.41, -4.42], ["Re", 10.49, -4.44, -7.49], ["Re", 1.45, -4.45, -4.43]]}, "run_times": ["relaxations with the learned potential PET-MAD, and not DFT, 4 runs (212 atoms): 23 to 30 s each on 4 vCPUs (AMD EPYC, Intel Xeon).", "PBEsol relaxation, in VASP, 4 runs (212 atoms): 563 to 1,586 s each on 32 vCPUs (AMD EPYC).", "r²SCAN single point with optical matrix elements, in VASP, 6 runs (212 atoms): 1,900 to 5,551 s each on 32 vCPUs (AMD EPYC, Intel Xeon).", "PBEsol single point with optical matrix elements, in VASP, 6 runs (212 atoms): 965 to 5,728 s each on 32 vCPUs (AMD EPYC, Intel Xeon).", "LDA single point with optical matrix elements, in VASP, 6 runs (212 atoms): 1,950 to 3,669 s each on 32 vCPUs (AMD EPYC)."]}